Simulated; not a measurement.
{"formula": "Hf2BBi", "space_group": "P6_3/mmc", "property": "Bader charges", "method": {"name": "r²SCAN, with Bader's analysis of the density", "program": "our DFT code", "known_error": "In our tests on over 100 crystals, our DFT code's and VASP's mean charges of an element differed by 0.01 e in the median, and by about 0.3 e at most, in perchlorates, where our DFT code's match a calculation with all the electrons."}, "notes": ["A Bader charge is not an oxidation state: in a salt it's usually smaller, and in an alloy it also counts how the atoms share the space.", "Our own script averages the atoms' charges, and gives any maximum of the density on a bond between two like atoms of a non-metal or metalloid to those atoms.", "Electrons between the atoms, as in an electride, count as an atom's unless the density has a maximum there.", "The values leave out spin–orbit coupling."], "values": {"mean_charges_e": {"Hf": 1.57, "B": -2.22, "Bi": -0.92}, "mean_basin_volumes_Å3": {"Hf": 14.6, "B": 17.1, "Bi": 30.6}}, "structure": {"cell": {"a": 3.522, "c": 14.299}, "sites": [["Hf", "4f", "1/3", "2/3", 0.5855], ["B", "2a", 0, 0, 0], ["Bi", "2c", "1/3", "2/3", 0.25]], "relaxed_in": "r²SCAN", "starting_structure": "a calculated one from the Open Quantum Materials Database"}, "ground_state": {"method": "r²SCAN", "program": "our DFT code", "energy_above_hull_meV_per_atom": 0, "magnetic_order": "none"}, "run_times": {"this_property": ["Our DFT code, r²SCAN single point with Bader charges (8 atoms, 784 k-points): 24 s on 4 vCPUs (AMD EPYC)."]}}